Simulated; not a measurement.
{"formula": "Cu2(OH)3Cl", "space_group": "P2_1/c", "property": "orbital make-up of the electronic states", "method": {"name": "r²SCAN+U (U = 3 eV on Cu), with Löwdin's projections of the states", "program": "our DFT code", "known_error": "In our tests on eleven compounds of Cr to Ni, VASP's U, which acts on other orbitals than our DFT code's, gave the d states 1 to 9 points more of the valence edge, in one made the lowest empty state another band's, and moved the d states' centre up by up to 0.4 eV and the anion's p down by up to 0.6 in the five where those were compared, while another choice of orbitals often changes a share by 10 to 60% of itself."}, "notes": ["Our DFT code projects the states on free atoms' orbitals, made orthogonal by Löwdin's method, and our own script averages over energy, so counts and shares are approximate.", "A shell's centre is the mean energy of the middle 80% of its filled states, over all its element's atoms, and its marks are the means around their 10% and 90% points. Its count includes its share of the bonds, so a formally empty shell has one too.", "What a shell has below the lowest energy that is counted, as in the 2s bands of N, O and F, is left out, so its count can be short.", "Energies are from the valence-band top, and states are counted down to −12 eV. A shell may have gaps between its marks, so its centre is a mean and needn't be a level. Weight in a distant band can pull a mark far out, and the centre too.", "The U lowers the filled states of the shell that it acts on and raises the empty ones, so these figures depend on its size.", "The shares of the highest filled and the lowest empty state are means over any states that are degenerate with them. Those within 0.3 eV can differ, since a flatter band nearby can outweigh that state.", "The rest of the states lies in shells that aren't named, such as most elements' outer s, or in no orbital, as between the atoms. Most metals' empty p shells aren't projected on, so their neighbours' counts and shares take in part of that weight.", "The remaining notes are on the crystal's structure and ground state.", "In our tests on ten oxides and oxychlorides of divalent Cu, the gap in r²SCAN with a U missed measured ones by 0.4 eV on average, and was from 1.0 too narrow to 0.4 too wide.", "r²SCAN+U can choose the wrong magnetic order, or give one to a crystal that really has none."], "caution": "The crystal's structure or ground state is in some doubt; see the notes after the results.", "structure": {"cell": {"a": 6.155, "b": 6.852, "c": 10.05, "beta": 117.01}, "sites": [["Cu", "2a", 0, 0, 0], ["Cu", "2b", 0.5, 0, 0], ["Cu", "4e", 0.0098, 0.2338, 0.2521], ["O", "4e", 0.1445, 0.5201, 0.7246], ["O", "4e", 0.2173, 0.6772, 0.4607], ["O", "4e", 0.262, 0.2089, 0.9507], ["H", "4e", 0.3023, 0.1853, 0.5224], ["H", "4e", 0.2649, 0.7099, 0.0278], ["H", "4e", 0.3225, 0.5216, 0.77], ["Cl", "4e", 0.3079, 0.5066, 0.1911]], "relaxed_in": "r²SCAN+U (U = 3 eV on Cu)", "starting_structure": "a measured one from the Crystallography Open Database"}, "values": {"filled_shells": {"Cu 3d": {"electrons_per_atom": 9.2, "centre_eV": -3.39, "lower_mark_eV": -5.6, "upper_mark_eV": -1.6}, "O 2p": {"electrons_per_atom": 5.1, "centre_eV": -3.89, "lower_mark_eV": -7.1, "upper_mark_eV": -0.8}, "H 1s": {"electrons_per_atom": 0.3, "centre_eV": -6.27, "lower_mark_eV": -7.9, "upper_mark_eV": -2.8}, "Cl 3p": {"electrons_per_atom": 5.6, "centre_eV": -1.62, "lower_mark_eV": -3.6, "upper_mark_eV": -0.6}}, "shares_within_0.3_eV_of_the_valence_band_top_percent": {"O 2p": 62, "Cu 3d": 30, "Cl 3p": 6, "the rest": 2}, "shares_within_0.3_eV_of_the_conduction_band_bottom_percent": {"Cu 3d": 70, "O 2p": 24, "Cl 3p": 1, "the rest": 5}, "shares_of_the_highest_filled_state_percent": {"O 2p": 67, "Cu 3d": 29, "Cl 3p": 2, "the rest": 1}, "shares_of_the_lowest_empty_state_percent": {"Cu 3d": 72, "O 2p": 19, "Cl 3p": 1, "H 1s": 1, "the rest": 7}}, "ground_state": {"method": "r²SCAN+U", "program": "our DFT code", "energy_above_hull_meV_per_atom": 0, "magnetic_order": "antiferromagnetic", "kind_of_order_is_decided_in_this_method": false}, "notes_on_the_results": {"notes": ["The remaining notes are on the crystal's structure and ground state.", "The magnetic order is undecided, since the lowest states are too close to rank with confidence.", "The gap depends on the order: in r²SCAN+U and on the same k-points, another state, with a net moment of 0.5 μB per formula unit, has a gap that is 0.10 eV narrower.", "The electrons with a U may settle in several states, and this is the lowest that a search found in this cell."]}, "run_times": {"this_property": ["Our DFT code, r²SCAN+U single point with density of states (36 atoms, 48 k-points, 504-point k-mesh for the density of states, spin-polarised): 6.2 min on 16 vCPUs (Intel Xeon)."]}}